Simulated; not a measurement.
{"formula": "SrMgF4", "space_group": "P2_1", "property": "relaxed structure and ground state", "method": {"name": "vdW-DF3-opt2", "program": "VASP 6.6.1", "in_general": "The crystal is relaxed with density functional theory in VASP, a plane-wave PAW code, using vdW-DF3-opt2, a nonlocal van der Waals functional, with spin. DFT starts from a learned potential's guess (PET-MAD or PET-OMat) where that lies near the starting structure, and from the starting structure too where the guess goes far. A few collinear magnetic orders are tried wherever a moment survives, and the relaxation keeps the starting symmetry unless such an order lowers it. All this is at 0 K, for perfectly ordered crystals, without zero-point energy, spin–orbit coupling or a Hubbard U. VASP gives the energies, forces and stresses, and our own optimiser moves the atoms and the cell, with the stress corrected for the finite cutoff."}, "structure": {"cell": {"a": 7.492, "b": 16.942, "c": 7.805, "beta": 104.96}, "sites": [["Sr", "2a", 0.1558, 0, 0.1629], ["Sr", "2a", 0.1484, 0.6702, 0.6591], ["Sr", "2a", 0.1667, 0.3349, 0.6648], ["Sr", "2a", 0.1816, 0.6811, 0.1675], ["Sr", "2a", 0.2153, 0.0197, 0.6836], ["Sr", "2a", 0.232, 0.3554, 0.1825], ["Mg", "2a", 0.3265, 0.86, 0.4563], ["Mg", "2a", 0.3261, 0.8573, 0.9556], ["Mg", "2a", 0.3322, 0.194, 0.9602], ["Mg", "2a", 0.3395, 0.193, 0.4558], ["Mg", "2a", 0.3388, 0.5248, 0.4623], ["Mg", "2a", 0.3437, 0.5256, 0.9585], ["F", "2a", 0.0878, 0.9205, 0.8688], ["F", "2a", 0.0949, 0.5842, 0.3848], ["F", "2a", 0.0979, 0.9255, 0.431], ["F", "2a", 0.1002, 0.2599, 0.9302], ["F", "2a", 0.1136, 0.2607, 0.3718], ["F", "2a", 0.112, 0.5895, 0.9145], ["F", "2a", 0.1591, 0.7657, 0.4285], ["F", "2a", 0.1707, 0.1004, 0.3993], ["F", "2a", 0.1713, 0.4339, 0.9011], ["F", "2a", 0.1774, 0.0991, 0.9408], ["F", "2a", 0.2144, 0.4255, 0.4482], ["F", "2a", 0.2113, 0.7556, 0.9085], ["F", "2a", 0.2686, 0.1906, 0.6904], ["F", "2a", 0.2709, 0.8587, 0.1926], ["F", "2a", 0.3382, 0.549, 0.7102], ["F", "2a", 0.3507, 0.5052, 0.2119], ["F", "2a", 0.3854, 0.8711, 0.7199], ["F", "2a", 0.3892, 0.2079, 0.2205], ["F", "2a", 0.419, 0.9732, 0.4529], ["F", "2a", 0.4222, 0.9686, 0.007], ["F", "2a", 0.4303, 0.3062, 0.9466], ["F", "2a", 0.4341, 0.6343, 0.4421], ["F", "2a", 0.4522, 0.2983, 0.5296], ["F", "2a", 0.4534, 0.6301, 0.0446]], "relaxed_in": "vdW-DF3-opt2", "starting_structure": "a measured one from the Crystallography Open Database", "before_relaxation": {"space_group": "P2_1", "cell": {"a": 7.493, "b": 16.925, "c": 7.825, "beta": 105.04}, "sites": [["Sr", "2a", 0.1619, 0, 0.1651], ["Sr", "2a", 0.1635, 0.6701, 0.6649], ["Sr", "2a", 0.1692, 0.3342, 0.6655], ["Sr", "2a", 0.1836, 0.6773, 0.1689], ["Sr", "2a", 0.2084, 0.0159, 0.6802], ["Sr", "2a", 0.2217, 0.3509, 0.1805], ["Mg", "2a", 0.329, 0.8571, 0.4579], ["Mg", "2a", 0.3296, 0.8553, 0.9568], ["Mg", "2a", 0.3317, 0.1908, 0.9597], ["Mg", "2a", 0.3367, 0.1904, 0.4568], ["Mg", "2a", 0.3366, 0.5228, 0.4621], ["Mg", "2a", 0.3408, 0.523, 0.9577], ["F", "2a", 0.0934, 0.9186, 0.8749], ["F", "2a", 0.0952, 0.5835, 0.3906], ["F", "2a", 0.0993, 0.922, 0.4246], ["F", "2a", 0.1006, 0.2561, 0.9221], ["F", "2a", 0.1079, 0.2565, 0.3804], ["F", "2a", 0.1103, 0.5874, 0.9095], ["F", "2a", 0.1631, 0.7637, 0.4274], ["F", "2a", 0.1717, 0.0972, 0.4035], ["F", "2a", 0.1715, 0.4314, 0.9036], ["F", "2a", 0.1778, 0.0958, 0.9344], ["F", "2a", 0.2035, 0.4248, 0.4416], ["F", "2a", 0.2036, 0.7564, 0.9114], ["F", "2a", 0.2838, 0.1893, 0.6962], ["F", "2a", 0.2872, 0.8586, 0.1963], ["F", "2a", 0.3337, 0.5418, 0.7102], ["F", "2a", 0.3437, 0.5101, 0.2099], ["F", "2a", 0.3753, 0.867, 0.719], ["F", "2a", 0.3776, 0.2042, 0.2174], ["F", "2a", 0.4252, 0.97, 0.4613], ["F", "2a", 0.4286, 0.966, 0.0008], ["F", "2a", 0.4302, 0.3029, 0.9537], ["F", "2a", 0.4351, 0.6329, 0.4534], ["F", "2a", 0.4467, 0.297, 0.5192], ["F", "2a", 0.4481, 0.6293, 0.0251]]}}, "values": {"volume_Å3_per_atom": 13.29, "density_g_per_cm3": 3.91, "formation_energy_eV_per_atom": -3.897, "band_gap_eV": 6.71, "least_direct_gap_eV": 6.71, "magnetic_order": "none"}, "measured": ["Measured at 298 K: a = 7.493 Å, b = 16.925 Å, c = 7.825 Å and β = 105.04° (Ishizawa et al., Acta Crystallographica C, 2001; COD 2012071). The relaxed volume is 0.1% smaller. In the measured cell, the relaxed fractional coordinates put every atom within 0.15 Å of its measured place."], "notes_on_the_results": {"notes": ["Relaxed SrMgF₄: space group P2_1, 72 atoms in the primitive cell, 13.29 Å³ per atom, 3.91 g/cm³", "Neighbours: Sr1 and Sr3 have 9 F at 2.38 to 2.69 Å. Sr2 has 10 F (7 at 2.37 to 2.60 and 3 at 3.11 to 3.41 Å) and 2 Mg at 3.40 and 3.44 Å [1 more F at 3.59 Å]. Sr4 has 9 F (7 at 2.44 to 2.61 and 2 at 2.95 to 3.08 Å) [1 more F at 3.22 Å]. Sr5 has 10 F at 2.49 to 3.15 Å [1 more F at 3.38 Å]. Sr6 has 10 F at 2.42 to 2.95 Å. Mg1, Mg2, Mg3, Mg4, Mg5 and Mg6 have 6 F at 1.91 to 2.05 Å [MgF₆ octahedron, angles 76 to 103°]. F1, F2, F3, F4, F5, F6, F7, F8 and F9 have 1 Mg at 1.99 to 2.04 Å and 3 Sr at 2.44 to 2.64 Å. F10 has 1 Mg at 1.97 Å and 3 Sr (1 at 2.45, 1 at 2.49 and 1 at 2.95 Å). F11 and F12 have 1 Mg at 1.91 to 1.92 Å and 2 Sr at 2.37 to 2.44 Å. F13 and F14 have 2 Mg at 1.99 to 2.04 Å (152 to 157° apart) and 2 Sr (1 at 2.53 to 2.55 and 1 at 2.92 to 3.08 Å). F15, F22 and F24 have 2 Mg at 1.94 to 2.01 Å (137 to 156° apart) and 1 Sr at 2.47 to 2.61 Å. F16 has 2 Mg at 2.00 and 2.01 Å (160° apart) and 3 Sr (1 at 2.68, 1 at 3.15 and 1 at 3.22 Å). F17, F19, F20, F21 and F23 have 2 Mg at 1.94 to 2.05 Å (134 to 152° apart) and 2 Sr at 2.59 to 2.95 Å. F18 has 2 Mg at 1.98 Å (153° apart) and 2 Sr at 2.74 and 3.41 Å. The shortest Sr–Mg distance is 3.32 Å, Mg–Mg 3.68 Å and Sr–Sr 3.89 Å.", "Formation energy: −3.897 eV per atom, from fcc Sr (space group Fm-3m), hcp Mg (space group P6_3/mmc) and F₂ molecules.", "Magnetism: no moments survive from a start with parallel spins.", "Band gap (vdW-DF3-opt2): 6.71 eV, direct, at Γ."]}, "run_times": {"this_calculation": ["The learned potential PET-MAD, first guess at the structure, which DFT may not use (72 atoms): 14 s on 4 vCPUs (Intel Xeon).", "VASP, vdW-DF3-opt2 single point, 2 runs (72 atoms): 15 min (6 k-points, spin-polarised, light settings) and 30 min (20 k-points) on 32 vCPUs (AMD EPYC).", "The learned potential PET-OMat, finite-difference Hessian to precondition DFT's relaxation (72 atoms): 43 s on 4 vCPUs (AMD EPYC).", "VASP, vdW-DF3-opt2 relaxation (72 atoms, 6 k-points, 6 steps): 49 min on 32 vCPUs (AMD EPYC).", "VASP, vdW-DF3-opt2 single point with band energies (72 atoms, 12 k-points, bands at 47 k-points): 64 min on 32 vCPUs (AMD EPYC).", "Together these used 84 vCPU-hours."]}}